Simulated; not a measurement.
{"formula": "ScPd4Sb", "space_group": "C2/m", "property": "Mössbauer parameters", "of": {"nucleus": "121Sb"}, "method": {"name": "r²SCAN", "program": "dft", "known_error": "In our tests its isomer shifts missed 16 measured ones by 0.5 mm/s on average, and its quadrupole couplings missed 83 measured ones of various elements, three of them Sb's, by 10% in the median."}, "notes": ["The parameters are for atoms at rest. Velocities are for the γ ray of 37.13 keV. The coupling is eQVzz, for the ground level's tabulated quadrupole moment Q of −543 mb (Stone, IAEA, INDC(NDS)-0833, 2021).", "The isomer shift is against InSb, from the density at the nucleus by a straight line that is fitted to the measured shifts of 16 sites. In our tests that line put InSb itself at +0.47 mm/s, and not at zero. How well it ranks similar crystals hasn't been tested.", "Spin–orbit coupling is left out, which can move the gradients at and beside Sb. In our tests it moved some heavy elements' by next to nothing, and Bi's in Bi₂Se₃ by over half."], "values": {"sites": {"Sb": {"isomer_shift_mm_per_s": 2.08, "quadrupole_coupling_mm_per_s": 4.9, "Vzz_1e21_V_per_m2": -11.2, "asymmetry": 0.73, "Vzz_axis": "towards a neighbouring Sc"}}}, "structure": {"cell": {"a": 4.755, "b": 8.845, "c": 4.779, "beta": 99.11}, "sites": [["Sc", "2a", 0, 0, 0], ["Pd", "4g", 0, 0.3378, 0], ["Pd", "4h", 0, 0.1633, 0.5], ["Sb", "2d", 0, 0.5, 0.5]], "relaxed_in": "r²SCAN", "starting_structure": "a calculated one from the Alexandria database"}, "ground_state": {"method": "r²SCAN", "program": "dft", "energy_above_hull_meV_per_atom": 71, "magnetic_order": "none"}, "notes_on_the_results": {"notes": ["By Löwdin's projections, Sb's valence shell holds 1.53 s and 3.50 p electrons, of which the p orbital along the axis of Vzz holds 1.23 electrons, and the two across it 1.13 each on average. These counts move charge from anions to cations, so they compare only between sites with like neighbours, and to about 0.03 electron. In our tests an imbalance of under 0.2 electron followed the gradient poorly. In a few test crystals an s electron was worth about −19 mm/s of shift, and a p electron +1."]}, "run_times": {"this_property": ["r²SCAN single point with electric field gradients, 2 runs (6 atoms): 18 s (2,100 k-points) and 21 s (4,320 k-points) on 16 vCPUs (AMD EPYC).", "r²SCAN single point (6 atoms, 972 k-points): 58 s on 4 vCPUs (Intel Xeon).", "Together these used 14 vCPU-minutes."]}}